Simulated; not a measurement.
{"formula": "CoPtCrO6", "space_group": "C2/c", "property": "electric field gradients and quadrupole couplings", "method": {"name": "r²SCAN+U (U = 2.3 eV on Co and 1 eV on Cr)", "program": "dft", "known_error": "In our tests on 74 crystals, none a known magnet or with a U, 83 quadrupole couplings lay typically 10% from the measured ones, but small ones can be far off, and in four salts with nearly degenerate d orbitals Fe's Mössbauer splittings were mostly 1.6 to 3 times too large."}, "notes": ["The gradients are for atoms at rest. Vzz is the tensor's principal value of largest size. A coupling is the size of eQVzz/h, for the isotope's tabulated quadrupole moment Q (Stone, IAEA, INDC(NDS)-0833, 2021). A site's number counts its element's sites in the structure's order.", "Spin–orbit coupling is left out, which can move the gradients at and beside Pt. In our tests it moved some heavy elements' by next to nothing, and Bi's in Bi₂Se₃ by over half.", "The gradients are those of the magnetic state, whose order, uneven filling of the orbitals or slight distortion can give a site a gradient or an asymmetry that the structure's symmetry forbids. Where it makes a site's atoms differ, the largest is given. An NQR line leaves out the hyperfine field of that order, which would split it.", "The remaining notes are on the crystal's structure and ground state.", "The crystal's structure is within 0.1 Å of space group P-31c.", "r²SCAN+U can choose the wrong magnetic order, or give one to a crystal that really has none.", "With a U, an order of the d orbitals can distort a crystal far more than it really does."], "caution": "Some of these results are doubtful; see the notes after them.", "values": {"sites": {"Co": {"Vzz_1e21_V_per_m2": 15.2, "asymmetry": 0.13, "Vzz_axis": "at 45° to its shortest bond (to O)", "isotope": "59Co", "quadrupole_coupling_size_MHz": 155, "highest_NQR_line_MHz": 33.1}, "Pt": {"Vzz_1e21_V_per_m2": null}, "Cr": {"Vzz_1e21_V_per_m2": 3.87, "asymmetry": 0.04, "isotope": "53Cr", "quadrupole_coupling_size_MHz": 14.0, "highest_NQR_line_MHz": 7.02}, "O1": {"Vzz_1e21_V_per_m2": 8.14, "asymmetry": 0.33, "isotope": "17O", "quadrupole_coupling_size_MHz": 5.04, "highest_NQR_line_MHz": 1.48}, "O2": {"Vzz_1e21_V_per_m2": 7.52, "asymmetry": 0.22, "isotope": "17O", "quadrupole_coupling_size_MHz": 4.66, "highest_NQR_line_MHz": 1.38}, "O3": {"Vzz_1e21_V_per_m2": 7.07, "asymmetry": 0.14, "isotope": "17O", "quadrupole_coupling_size_MHz": 4.38, "highest_NQR_line_MHz": 1.31}}}, "structure": {"cell": {"a": 4.972, "b": 8.553, "c": 8.561, "beta": 90.25}, "sites": [["Co", "4a", 0, 0, 0], ["Pt", "4e", 0, 0.332, 0.25], ["Cr", "4e", 0, 0.6683, 0.25], ["O", "8f", 0.156, 0.4945, 0.629], ["O", "8f", 0.1633, 0.1737, 0.6271], ["O", "8f", 0.1799, 0.1676, 0.1262]], "relaxed_in": "r²SCAN+U (U = 2.3 eV on Co and 1 eV on Cr)", "starting_structure": "a calculated one from the Alexandria database"}, "ground_state": {"method": "r²SCAN+U", "program": "dft", "energy_above_hull_meV_per_atom": 148, "magnetic_order": "ferrimagnetic", "kind_of_order_is_decided_in_this_method": false}, "notes_on_the_results": {"notes": ["In 10²¹ V/m², Vzz comes out as +4.64 (asymmetry 0.15) at Pt. That isn't given as a value, since it's what is left of large parts that cancel, on which our codes have disagreed.", "Among the atoms of Co, Vzz lies along 2 different directions.", "By Löwdin's projections, Co's d orbitals hold 6.95 electrons, and dxy + dx²−y² − (dxz + dyz)/2 − dz² is +0.51, with z along the axis of Vzz. These counts move charge from anions to cations, so they compare only between sites with like neighbours, and to about 0.03 electron. A positive imbalance makes Vzz more positive, but uneven p orbitals, which aren't counted, often outweigh it.", "At Cr, O1, O2 and O3, a coarser mesh of k-points may change the gradient by up to a quarter, or by 0.04 × 10²¹ V/m² where it is small.", "The remaining notes are on the crystal's structure and ground state.", "The crystal's relaxation began in space group P-31c with 18 atoms in the primitive cell, and didn't keep that symmetry.", "The magnetic order is undecided, since the states that were compared may fill their orbitals differently.", "The electrons with a U may settle in several states, and this is the lowest that a search found in this cell.", "The crystal comes out as a metal with its U, which suits insulators: a U favours moments, and an order of charges or orbitals that would open a gap can be missed."]}, "run_times": {"this_property": ["r²SCAN+U single point with electric field gradients, 2 runs (18 atoms, spin-polarised): 53 s (500 k-points) and 4.4 min (1,024 k-points) on 16 vCPUs.", "r²SCAN+U single point (18 atoms, 600 k-points, spin-polarised): 54 s on 16 vCPUs (AMD EPYC).", "Together these used 99 vCPU-minutes."]}}